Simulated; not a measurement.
{"formula": "CdZnTe2", "space_group": "R3m", "property": "point defect", "of": {"defect": "Li on Cd's site"}, "method": {"name": "HSE06 supercell at one k-point, with the atoms held where r²SCAN+rVV10 left them after a search in PBEsol, and corrected for its size", "program": "VASP 6.6.1, with our DFT code for the band gap and the permittivities, and pydefect 0.10.1 for the correction", "known_error": "Only two deep acceptors' levels were checked, which were 0.06 and 0.13 eV deeper than measured."}, "notes": ["Charges from +1 to −1 were calculated, in a supercell of 48 atoms whose images lie 11.8 Å apart. There, at one mean-value k-point, away from Γ, VASP relaxed eight defect structures with PBEsol, and then, with r²SCAN+rVV10, the best at each charge that the defect held. A relaxation stops, often at its first step in the second functional, once it is predicted to gain under 4 meV more in the first or 8 meV in the second, and that gain is counted. One that runs out of steps may have up to 50 meV left. The size correction (after Kumagai and Oba) uses a static permittivity of 10.5 to 10.7 by axis.", "Only the nearest neighbours are listed, so longer bonds may be left out.", "A shallow level's depth isn't the hybrid's own, since the model takes its mass and permittivity from the study in r²SCAN.", "The remaining notes are on the crystal's structure and ground state.", "The gap in r²SCAN+rVV10 is typically 20 to 30% too narrow, by our tests.", "With spin–orbit coupling a gap in r²SCAN+rVV10 is usually too narrow, so it needn't be nearer the real one than the gap without."], "caution": "Some of these results are doubtful; see the notes after them.", "structure": {"cell": {"a": 4.446, "c": 21.933}, "sites": [["Cd", "3a", 0, 0, 0], ["Zn", "3a", 0, 0, 0.4977], ["Te", "3a", 0, 0, 0.128], ["Te", "3a", 0, 0, 0.6176]], "relaxed_in": "r²SCAN+rVV10", "starting_structure": "a calculated one from the Alexandria database"}, "values": {"host_band_gap_eV": 1.69, "stable_charges": [0, -1], "transition_levels": [{"charges": "0/-1", "above_valence_band_eV": 0.06, "below_conduction_band_eV": 1.62, "kind": "shallow acceptor"}]}, "ground_state": {"method": "r²SCAN+rVV10", "program": "our DFT code", "energy_above_hull_meV_per_atom": 21, "magnetic_order": "none"}, "notes_on_the_results": {"notes": ["VASP then ran HSE06 on two of the defect's structures and on the perfect cell, with the atoms held. Those are the states that were stable in r²SCAN or might become so, and the hybrid hasn't tested any other charge. The valence-band top is the perfect cell's highest level, moved by r²SCAN's step from its k-point to the true top, and the gap of 1.7 eV is HSE06's by our DFT code. These values leave out spin–orbit coupling, which narrows the ground state's gap by 0.27 eV.", "As the Fermi level rises through the gap, the defect's charge goes from 0 to −1. (0/−1) is shallow: no deeper state of its hole was found, and a hydrogen-like model with a calculated band mass of 0.53 free-electron masses binds it by roughly 0.064 eV. No positive state was found to be stable in the gap.", "Counting from the valence-band top, the study from r²SCAN+rVV10's energies, in the same gap, has (0/−1) shallow, about 0.064 eV from the valence-band top by a hydrogen-like model.", "At a charge of −1, it has 4 Te at 2.66 to 2.70 Å, where Cd had 4 Te at 2.79 Å.", "In HSE06 some of the charge is in a band at a charge of 0, so that state is left out.", "These further numbers aren't settled. A state at a charge of 0 isn't counted, since some of the charge is in a band. If it is counted, then by HSE06's own states, at 0 and −1, (0/−1) lies 0.12 eV above the valence-band top. The energy of so spread a hole depends on the cell. At its one k-point, the perfect crystal's highest filled level lies 0.15 eV below the valence-band top, and the hole gains up to 0.09 eV by exchange with itself.", "The remaining notes are on the crystal's structure and ground state.", "Another structure of this formula, one from the Materials Project in space group I-42d, lies 18 meV per atom below the crystal."]}, "run_times": {"this_property": ["Our DFT code, r²SCAN single point, 2 runs (4 atoms): 6 s (108 k-points) and 7 s (338 k-points) on 4 vCPUs (AMD EPYC).", "Our DFT code, r²SCAN single point with band energies, 3 runs (4 atoms): from 4 s (108 k-points, bands at 3 k-points) to 15 s (196 k-points, bands at 4 k-points) on 4 vCPUs (AMD EPYC), summing to 27 s.", "Our DFT code, HSE06 single point (4 atoms, 108 k-points): 17 s on 16 vCPUs (AMD EPYC).", "Our DFT code, r²SCAN DFPT Γ-point phonons, permittivity and Born charges with their ground state (4 atoms, 196 k-points, 784-point k-mesh for the density and further k-points of its own for the field's response): 33 s on 16 vCPUs (AMD EPYC).", "pydefect, finite-size charge corrections, 8 runs: 3 to 4 s each on 4 vCPUs (AMD EPYC), summing to 25 s.", "Its runs, timed or not, include those on the perfect crystal, and the semilocal search for the defect's structures."]}}